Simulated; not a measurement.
{"formula": "Zn2GeF6", "space_group": "P-31m", "property": "Bader charges", "method": {"name": "r²SCAN, with Bader's analysis of the density", "program": "our DFT code", "known_error": "In our tests on over 100 crystals, our DFT code's and VASP's mean charges of an element differed by 0.01 e in the median, and by about 0.3 e at most, in perchlorates, where our DFT code's match a calculation with all the electrons."}, "notes": ["A Bader charge is not an oxidation state: in a salt it's usually smaller, and in an alloy it also counts how the atoms share the space.", "Our own script averages the atoms' charges, and gives any maximum of the density on a bond between two like atoms of a non-metal or metalloid to those atoms.", "The remaining notes are on the crystal's structure and ground state.", "The gap of a halide in r²SCAN is typically 25 to 35% too narrow, by our tests."], "structure": {"cell": {"a": 5.279, "c": 4.768}, "sites": [["Zn", "2c", "1/3", "2/3", 0], ["Ge", "1b", 0, 0, 0.5], ["F", "6k", 0.351, 0, 0.2282]], "relaxed_in": "r²SCAN", "starting_structure": "a calculated one from the Alexandria database"}, "values": {"mean_charges_e": {"Zn": 1.51, "Ge": 1.6, "F": -0.77}, "mean_basin_volumes_Å3": {"Zn": 8.6, "Ge": 14.4, "F": 13.9}}, "ground_state": {"method": "r²SCAN", "program": "our DFT code", "energy_above_hull_meV_per_atom": 108, "magnetic_order": "none"}, "run_times": {"this_property": ["Our DFT code, r²SCAN single point with Bader charges (9 atoms, 392 k-points): 9 s on 4 vCPUs (AMD EPYC)."]}}